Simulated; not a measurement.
{"formula": "Ga2AlCrO6", "space_group": "R3", "property": "relaxed structure and formation energy", "method": {"name": "r²SCAN+U (U = 1 eV on Cr)", "program": "dft", "known_error": "On oxides and halides with a U in our tests, it missed measured formation enthalpies by 0.03 eV per atom and volumes by 1% on average. Its competing phases and elements may have used one too. Put on one zero, their energies agreed within 0.13 meV per atom in nine of ten, but about one magnetic run in fifty ended in another state."}, "notes": ["A learned potential took the relaxation's first steps, and DFT finished it. No distortion of lower symmetry was looked for, except any that an order of spins or orbitals brings, so the crystal may be unstable against one.", "The hull is built from a list of measured and predicted phases of these elements, in the same method. Most of those were relaxed by a learned potential and then loosely by DFT, which in a few left the potential's cell as it was.", "The energies of the metals with a U, and of O₂, F₂ and Cl₂, each have a shift that is fitted to measured formation enthalpies.", "A label such as Ga1 counts that element's sites, in the structure's order.", "Our list of phases has no other structure of this formula, so none was compared.", "Its gap is called direct or indirect in the zone of the magnetic cell, which is twice as large as the crystal's primitive cell and folds its bands.", "In our tests on oxides, the gap in r²SCAN with a U missed measured ones by 0.5 eV on average, and was about as often too wide as too narrow.", "r²SCAN+U can choose the wrong magnetic order, or give one to a crystal that really has none."], "values": {"formation_energy_eV_per_atom": -2.511, "energy_above_hull_meV_per_atom": 20, "band_gap_eV": 3.81, "gap_is_direct": false, "least_direct_gap_eV": 3.87, "density_g_per_cm3": 5.56, "volume_Å3_per_atom": 9.38, "magnetic_order": "antiferromagnetic", "kind_of_order_is_decided_in_this_method": true, "net_moment_μB_per_formula_unit": 0.0, "dimensions_of_bonding": 3, "is_polar": true, "nearest_neighbours_Å": {"Al–O": 1.88, "Ga–O": 1.9, "Cr–O": 1.97}, "neighbours": {"Ga1": "6 O (3 at 1.92 and 3 at 2.08 Å) [GaO₆ octahedron, angles 75 to 104°]", "Ga2": "6 O (3 at 1.90 and 3 at 2.11 Å)", "Al": "6 O (3 at 1.88 and 3 at 1.95 Å) [AlO₆ octahedron, angles 81 to 99°]", "Cr": "6 O (3 at 1.97 and 3 at 2.02 Å) [CrO₆ octahedron, angles 82 to 98°]", "O1": "1 Al at 1.88 Å, 2 Ga at 1.92 and 2.11 Å and 1 Cr at 2.02 Å", "O2": "2 Ga at 1.90 and 2.08 Å, 1 Al at 1.95 Å and 1 Cr at 1.97 Å"}, "shortest_distances_of_other_pairs_Å": {"Ga–Cr": 2.75, "Ga–Al": 2.76, "Al–Cr": 3.6, "Ga–Ga": 3.61}, "lowest_mixture_of_other_formulas": [{"formula": "Ga2O3", "space_group": "C2/m", "share_of_atoms": 0.5, "formation_energy_eV_per_atom": -2.176, "structure_is_from": "the Materials Project"}, {"formula": "Al2O3", "space_group": "R-3c", "share_of_atoms": 0.25, "formation_energy_eV_per_atom": -3.397, "structure_is_from": "the Materials Project"}, {"formula": "Cr2O3", "space_group": "R-3c", "share_of_atoms": 0.25, "formation_energy_eV_per_atom": -2.375, "structure_is_from": "the Materials Project"}], "energy_above_that_mixture_meV_per_atom": 20}, "structure": {"cell": {"a": 4.935, "c": 13.35}, "sites": [["Ga", "3a", 0, 0, 0], ["Ga", "3a", 0, 0, 0.4992], ["Al", "3a", 0, 0, 0.2069], ["Cr", "3a", 0, 0, 0.7055], ["O", "9b", 0.0292, 0.3488, 0.2741], ["O", "9b", 0.0373, 0.6712, 0.7772]], "relaxed_in": "r²SCAN+U (U = 1 eV on Cr)", "before_relaxation": {"source": "a calculated one from the Alexandria database", "space_group": "R3", "cell": {"a": 5.006, "c": 13.528}, "sites": [["Ga", "3a", 0, 0, 0], ["Ga", "3a", 0, 0, 0.4992], ["Al", "3a", 0, 0, 0.2077], ["Cr", "3a", 0, 0, 0.7065], ["O", "9b", 0.0291, 0.3477, 0.275], ["O", "9b", 0.0384, 0.671, 0.7786]]}}, "notes_on_the_results": {"notes": ["Through its 6 O, Ga1 shares a face with 1 Al, edges with 3 Cr, and corners with 6 Ga (Ga–O–Ga 128 to 130°) and 3 Al. Through its 6 O, Ga2 shares a face with 1 Cr, edges with 3 Al, and corners with 6 Ga (Ga–O–Ga 128 to 130°) and 3 Cr. Through its 6 O, Al shares a face with 1 Ga, edges with 3 Ga, and corners with 3 Ga and 6 Cr. Through its 6 O, Cr shares a face with 1 Ga, edges with 3 Ga, and corners with 3 Ga and 6 Al.", "The formation energy is relative to α-Ga, fcc Al, Cr's fitted energy and O₂'s fitted energy.", "Occupations of the d shells' natural orbitals, out of 1 for each spin, with U = 1 eV on Cr: Cr, majority 0.99 × 3, 0.30 × 2 and minority 0.24 × 2, 0.08 × 3."]}, "run_times": {"relaxation_and_ground_state": ["The learned potential PET-OMat, first guess at the structure, which DFT may not use (10 atoms): 8 s on 4 vCPUs (Intel Xeon).", "r²SCAN+U single point, 6 runs: from 8 s (10 atoms, 100 k-points, light settings) to 24 s (10 atoms, 432 k-points, spin-polarised) on 4 vCPUs (AMD EPYC), summing to 71 s.", "r²SCAN+U single point, 4 runs (spin-polarised): from 9 s (20 atoms, 64 k-points, light settings) to 31 s (20 atoms, 256 k-points) on 16 vCPUs (AMD EPYC), summing to 62 s.", "r²SCAN+U relaxation (10 atoms, 100 k-points, spin-polarised, 6 steps): 20 s on 4 vCPUs (AMD EPYC).", "r²SCAN+U single point with band energies, 2 runs (20 atoms, 256 k-points, spin-polarised): 35 s (bands at 37 k-points) and 55 s (bands at 192 k-points) on 16 vCPUs (AMD EPYC).", "Together these used 47 vCPU-minutes."]}}